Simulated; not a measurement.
{"formula": "Ta4AlC3", "space_group": "P6_3/mmc", "property": "the elastic constants, and the bulk, shear and Young's moduli", "method": {"name": "small strains, starting from the crystal as relaxed in PBE", "program": "our DFT code", "run_in": "PBE", "as_run": ["Our DFT code strained the relaxed crystal, in PBE."], "in_general": "The cell is strained slightly along each independent direction, its atoms are relaxed, and the elastic constants are read from the stresses, in the ground state's own method and magnetic order. The moduli are Hill's means for a dense polycrystal at 0 K. They say how a perfect crystal gives at first, and nothing of when it yields or breaks. Our DFT code, VASP or ABINIT gives the forces and stresses, and our own scripts fit the constants to them. Outside our DFT code they also relax the atoms, and they correct VASP's stress for its cutoff.", "caveats": ["Two forms have this group. This is α, of the Ti₄AlN₃ type, and β is calculated apart."]}, "notes": ["Our DFT code strained the relaxed crystal, in PBE."], "caution": "Some of these results are doubtful; see the notes after them.", "values": {"bulk_modulus_in_GPa": 235, "shear_modulus_in_GPa": 151, "Young's_modulus_in_GPa": 373}, "structure": {"cell": {"a": 3.138, "c": 24.243}, "sites": [["Ta", "4e", 0, 0, 0.1573], ["Ta", "4f", "1/3", "2/3", 0.0552], ["Al", "2c", "1/3", "2/3", 0.25], ["C", "2a", 0, 0, 0], ["C", "4f", "1/3", "2/3", 0.6079]], "relaxed_in": "PBE", "starting_structure": "a measured one from the Crystallography Open Database"}, "notes_on_the_results": {"notes": ["Elastic constants in GPa (atoms relaxed under strains of about 2%, x along a and y in the plane of a and b): C₁₁ = 439, C₁₂ = 151, C₁₃ = 144, C₃₃ = 372, C₄₄ = 172.", "A polycrystal, by Hill's mean: bulk modulus 235 GPa, shear modulus 151 GPa, Young's modulus 373 GPa, Poisson's ratio 0.24.", "A strain moves atoms by up to 0.07 Å, so a constant may depend on the strain's size."]}, "run_times": {"this_calculation": ["Our DFT code, PBE relaxation in a fixed cell for the elastic constants, 5 runs (16 atoms, 1,452 k-points): from 9 s (3 steps) to 1.7 min (6 steps) on 16 vCPUs, summing to 4.4 min.", "Our DFT code, PBE single point for the elastic constants (16 atoms, 1,452 k-points): 7 s on 16 vCPUs (Intel Xeon).", "Together these used 73 vCPU-minutes."]}}